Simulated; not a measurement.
{"formula": "Ag2GeS3", "space_group": "Cc", "property": "phonon spectrum", "method": {"name": "harmonic phonons by finite displacements in r²SCAN", "program": "Our DFT code for the forces and phonopy 4.13 for the dynamical matrices, with our own scripts for the force constants, their interpolation and the sums", "known_error": "In our tests of r²SCAN, 11 of 136 crystals with a measured structure had an imaginary mode, and in 7 crystals whose lowest mode was at 20i to 73i cm⁻¹, VASP's lay within 9 cm⁻¹ of it. Those tests had phonopy's usual interpolation, and not this one, which hasn't been tested against measurement. It's least sure for the softest sound waves, which it can make too stiff or too soft, above all in layers, chains or molecules."}, "notes": ["The force constants are from frozen waves at 6 distinct wavevectors, on a superlattice that is at least 13 Å across.", "The LO–TO splitting is from Born charges and ε∞ found by perturbation theory in our DFT code with r²SCAN.", "The optical frequencies at Γ are without the shift of the longitudinal modes.", "The zone's boundary is listed only where a wave doubles the cell.", "A negative frequency is an imaginary one.", "Wavevectors q are in the reciprocal axes of the conventional cell. After ≡ comes the shortest equivalent one.", "The remaining notes are on the crystal's structure and ground state.", "r²SCAN puts Cu's and Ag's filled d levels too high, so such a compound's gap is typically 0.6 to 1.1 eV too narrow, and can close."], "caution": "The crystal's structure or ground state is in some doubt; see the notes after the results.", "values": {"has_imaginary_modes": null, "highest_frequency_cm-1": 434, "optical_frequencies_at_gamma_cm-1": [19, 31, 36, 37, 42, 43, 61, 62, 69, 92, 104, 118, 123, 148, 173, 189, 194, 203, 216, 228, 233, 239, 240, 252, 253, 291, 305, 314, 327, 376, 392, 413, 414], "highest_longitudinal_frequency_at_gamma_cm-1": 434, "frequencies_at_zone_boundary_cm-1": {"q = (1, 0, 0) ≡ (0, 1, 0)": [-1, 13, 24, 26, 34, 38, 41, 47, 49, 63, 71, 90, 93, 112, 115, 123, 145, 167, 191, 196, 204, 213, 233, 237, 238, 241, 248, 255, 294, 304, 314, 335, 385, 395, 413, 424], "q = (1, 0, 1/2) ≡ (0, 1, 1/2)": [15, 15, 31, 31, 38, 38, 51, 51, 60, 60, 75, 75, 113, 113, 122, 122, 152, 152, 193, 193, 216, 216, 226, 226, 237, 237, 254, 254, 304, 304, 323, 323, 390, 390, 416, 416], "q = (1/2, 1/2, 0)": [19, 24, 30, 36, 38, 43, 46, 48, 60, 62, 70, 82, 91, 113, 126, 127, 145, 166, 181, 189, 206, 221, 225, 229, 238, 246, 249, 260, 291, 306, 314, 330, 376, 395, 421, 431], "q = (0, 0, 1/2)": [22, 22, 32, 32, 38, 38, 46, 46, 61, 61, 70, 70, 106, 106, 118, 118, 152, 152, 194, 194, 212, 212, 227, 227, 241, 241, 254, 254, 307, 307, 325, 325, 388, 388, 414, 414], "q = (1/2, 1/2, 1/2)": [25, 28, 31, 32, 35, 40, 44, 50, 56, 63, 67, 71, 114, 118, 122, 127, 153, 158, 187, 194, 208, 214, 215, 234, 235, 242, 257, 259, 300, 303, 320, 323, 385, 387, 420, 427]}, "dispersion_cm-1": {"(ζ, 0, 0)": {"ζ = 0": [0, 0, 0, 19, 31, 36, 37, 42, 43, 61, 63, 69, 92, 111, 118, 123, 148, 173, 189, 194, 203, 218, 228, 234, 239, 240, 253, 253, 293, 305, 314, 327, 376, 393, 414, 433], "ζ = 1/2*": [17, 28, 29, 35, 36, 37, 45, 48, 57, 63, 72, 82, 91, 121, 122, 127, 146, 168, 184, 187, 205, 219, 226, 233, 236, 246, 250, 258, 291, 306, 314, 330, 376, 394, 421, 431], "ζ = 1": [-1, 13, 24, 26, 34, 38, 41, 47, 49, 63, 71, 90, 93, 112, 115, 123, 145, 167, 191, 196, 204, 213, 233, 237, 238, 241, 248, 255, 294, 304, 314, 335, 385, 395, 413, 424]}, "(0, ζ, 0)": {"ζ = 0": [0, 0, 0, 19, 31, 36, 37, 42, 43, 61, 62, 69, 92, 104, 118, 125, 148, 174, 189, 195, 203, 216, 228, 233, 239, 247, 252, 257, 291, 306, 314, 337, 384, 392, 413, 421], "ζ = 1/2*": [15, 19, 24, 26, 35, 40, 41, 45, 50, 61, 65, 68, 93, 105, 121, 123, 148, 170, 187, 199, 204, 215, 229, 232, 240, 244, 250, 257, 293, 305, 314, 336, 384, 394, 413, 423], "ζ = 1": [-1, 13, 24, 26, 34, 38, 41, 47, 49, 63, 71, 90, 93, 112, 115, 123, 145, 167, 191, 196, 204, 213, 233, 237, 238, 241, 248, 255, 294, 304, 314, 335, 385, 395, 413, 424]}, "(0, 0, ζ)": {"ζ = 0": [0, 0, 0, 19, 31, 36, 37, 42, 43, 61, 62, 69, 92, 105, 118, 123, 149, 173, 191, 194, 210, 220, 228, 236, 239, 240, 253, 253, 303, 305, 327, 329, 376, 394, 413, 414], "ζ = 1/4*": [15, 21, 27, 28, 35, 39, 41, 44, 54, 60, 64, 70, 96, 105, 114, 124, 149, 166, 192, 194, 209, 222, 222, 236, 239, 241, 253, 254, 305, 306, 326, 326, 380, 393, 414, 414], "ζ = 1/2": [22, 22, 32, 32, 38, 38, 46, 46, 61, 61, 70, 70, 106, 106, 118, 118, 152, 152, 194, 194, 212, 212, 227, 227, 241, 241, 254, 254, 307, 307, 325, 325, 388, 388, 414, 414]}}, "density_of_states": {"bin_width_cm-1": 25, "percent_of_modes": [4, 18, 10, 3, 8, 3, 4, 6, 7, 10, 5, 2, 7, 2, 0, 6, 4, 1], "percent_imaginary": "<0.1"}, "mean_frequency_cm-1": null, "zero_point_energy_meV_per_atom": null, "vibrational_entropy_J_per_K_mol_atoms": null, "isochoric_heat_capacity_J_per_K_mol_atoms": null}, "structure": {"cell": {"a": 6.739, "b": 12.371, "c": 6.639, "beta": 105.44}, "sites": [["Ag", "4a", 0, 0.0971, 0], ["Ag", "4a", 0.0213, 0.2593, 0.5112], ["Ge", "4a", 0.4751, 0.0804, 0.4801], ["S", "4a", 0.1058, 0.4334, 0.3427], ["S", "4a", 0.1252, 0.2753, 0.9027], ["S", "4a", 0.1406, 0.0812, 0.3997]], "relaxed_in": "r²SCAN", "starting_structure": "a calculated one from the Open Quantum Materials Database"}, "ground_state": {"method": "r²SCAN", "program": "our DFT code", "energy_above_hull_meV_per_atom": 7, "magnetic_order": "none"}, "notes_on_the_results": {"notes": ["For the interpolation, each force constant, apart from the dipoles' part, which is summed by Ewald's method, is shared among its pair's periodic images, with weights that fall as the seventh power of their distance, and the shares are then adjusted to meet Born and Huang's conditions of rotational invariance and zero stress. That leaves the modes at the superlattice's own wavevectors as they were calculated.", "It isn't settled whether any mode is imaginary. The lowest calculated mode is 1i cm⁻¹ at the zone-boundary point q = (1, 0, 0) ≡ (0, 1, 0). That mode's stiffness is within the calculation's noise of zero. It has 85% of its kinetic energy on Ag and 14% on S. Ag moves furthest.", "The sums over the modes don't count as values, since they need every mode to be real, which is in doubt. The sums over the zone give a mean frequency of 178 cm⁻¹, a zero-point energy of 33.2 meV per atom, and at 298 K an entropy of 38.1 and a heat capacity of 22.9 J/(K·mol of atoms). The lowest gap in the spectrum runs from 130 to 145 cm⁻¹.", "The dispersion's lines are in the reciprocal axes of the conventional cell, and run from Γ up to the wave that doubles the primitive cell. A point with * is interpolated, which is least sure for the lowest branches, and can make a real mode imaginary, or an imaginary one real. At ζ = 0 the longitudinal modes have their shift for that direction.", "The remaining notes are on the crystal's structure and ground state.", "Started from a learned potential's guess instead, DFT relaxes the crystal into another form, with space group Cc and 21.77 Å³ per atom, which is 7 meV per atom lower.", "The crystal lies 7 meV per atom above another structure of this formula, one from our own calculations in space group Cc too but with its atoms arranged differently."]}, "run_times": {"this_property": ["Our DFT code, r²SCAN single point, 163 runs: from 13 s (12 atoms, 192 k-points) to 74 s (24 atoms, 96 k-points) on 16 vCPUs (AMD EPYC), summing to 1.7 h.", "Our DFT code, r²SCAN DFPT permittivity and Born charges with their ground state (12 atoms, 96 k-points, 8×8×8 k-mesh for the density and further k-points of its own for the field's response): 5.4 min on 16 vCPUs (AMD EPYC).", "phonopy, phonon spectrum and thermal properties from given force constants (12 atoms): 5 s on 4 vCPUs (AMD EPYC).", "phonopy, phonon spectrum and thermal properties from given force constants (12 atoms): 31 s on 1 vCPU (Intel Xeon).", "phonopy, phonon density of states from given force constants (12 atoms): 12 s on 1 vCPU (Intel Xeon).", "phonopy, phonon dispersion from given force constants (12 atoms): 1 s on 1 vCPU (Intel Xeon).", "Together these used 29 vCPU-hours."]}}